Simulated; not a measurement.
{"formula": "Ti6MoRu5", "space_group": "Immm", "property": "orbital make-up of the electronic states", "method": {"name": "r²SCAN, with Löwdin's projections of the states", "program": "our DFT code", "known_error": "In our tests on 61 crystals, our DFT code and VASP agreed within 0.05 eV on a centre and 1 point on a share nine times in ten, but another choice of orbitals often changes a share by 10 to 60% of itself, and typically moves a centre by 0.1 eV, or by 0.3 for an early metal's d and 0.7 for a metal's p."}, "notes": ["Our DFT code projects the states on free atoms' orbitals, made orthogonal by Löwdin's method, and our own script averages over energy, so counts and shares are approximate.", "A shell's centre is the mean energy of the middle 80% of its filled states, over all its element's atoms, and its marks are the means around their 10% and 90% points. Its count includes its share of the bonds, so a formally empty shell has one too.", "Energies are from the Fermi level, and states are counted down to −12 eV, or −17 for Ti 3d and Mo 4d. A shell may have gaps between its marks, so its centre is a mean and needn't be a level. Weight in a distant band can pull a mark far out, and the centre too.", "Densities of states are of both spins, and are converged to about 5%, except beside narrow peaks and in dips. Those at the Fermi level are averaged over about 0.1 eV, so beside a steep edge they take in its tail.", "The rest of the states lies in shells that aren't named, such as most elements' outer s, or in no orbital, as between the atoms. Most metals' empty p shells aren't projected on, so their neighbours' counts and shares take in part of that weight."], "values": {"filled_shells": {"Ti 3d": {"electrons_per_atom": 2.8, "centre_eV": -2.12, "lower_mark_eV": -4.0, "upper_mark_eV": -0.5}, "Mo 4d": {"electrons_per_atom": 5.6, "centre_eV": -1.68, "lower_mark_eV": -3.7, "upper_mark_eV": -0.4}, "Ru 4d": {"electrons_per_atom": 7.4, "centre_eV": -2.57, "lower_mark_eV": -4.0, "upper_mark_eV": -1.0}}, "states_at_the_fermi_level_per_eV_per_atom": 0.42, "mean_states_per_eV_per_atom_in_ranges_from_the_fermi_level": {"−1.5 to 0 eV": 1.03, "−0.3 to 0 eV": 0.64, "0 to 0.3 eV": 0.31, "0 to 1.5 eV": 0.5}, "shares_at_the_fermi_level_percent": {"Ti 3d": 35, "Ru 4d": 26, "Mo 4d": 16, "the rest": 23}, "states_at_the_fermi_level_per_eV_per_atom_of_its_element": {"Ti 3d": 0.29, "Mo 4d": 0.81, "Ru 4d": 0.27}}, "structure": {"cell": {"a": 4.355, "b": 6.15, "c": 13.068}, "sites": [["Ti", "4g", 0, 0.2494, 0], ["Ti", "8l", 0, 0.2504, 0.3334], ["Mo", "2b", 0, 0.5, 0.5], ["Ru", "2c", 0.5, 0.5, 0], ["Ru", "4i", 0, 0, 0.1689], ["Ru", "4j", 0.5, 0, 0.3334]], "relaxed_in": "r²SCAN", "starting_structure": "a calculated one from the Alexandria database"}, "ground_state": {"method": "r²SCAN", "program": "our DFT code", "energy_above_hull_meV_per_atom": 14, "magnetic_order": "none"}, "notes_on_the_results": {"notes": ["Within 1.5 eV of the Fermi level the density of states, per eV and atom and averaged over about 0.1 eV, is highest (2.04) at the upper end of that range. Within 1.5 eV of the Fermi level it is lowest (0.18) at +0.60 eV."]}, "run_times": {"this_property": ["Our DFT code, r²SCAN single point with density of states (12 atoms, 9×9×9 k-mesh, 16×16×16 k-mesh for the density of states): 81 s on 16 vCPUs (Intel Xeon)."]}}